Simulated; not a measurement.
{"formula": "HgCdTe2", "space_group": "Cm", "property": "quasiparticle band gap", "method": {"name": "G₀W₀ from r²SCAN, without phonons or spin–orbit coupling, but for the values that name the coupling", "program": "dft", "known_error": "In our tests on 16 semiconductors with heavy atoms, none an oxide, G₀W₀ from r²SCAN missed the measured band gap by 0.2 eV on average without spin–orbit coupling, and by 0.13 with it."}, "notes": ["For the gap with spin–orbit coupling, each band edge is moved as the coupling moves it in r²SCAN.", "The DFT code gives the quasiparticle levels, and our own scripts extrapolate them in plane waves and k-points and interpolate them onto a denser mesh of k-points.", "The remaining notes are on the crystal's structure and ground state.", "The ground state's two gaps alone don't show whether spin–orbit coupling has inverted the bands."], "caution": "The crystal's structure or ground state is in some doubt; see the notes after the results.", "values": {"band_gap_eV": 0.68, "gap_type": "direct", "valence_top_at": "Γ", "conduction_bottom_at": "Γ", "least_direct_gap_eV": 0.68, "numerical_error_eV": 0.06, "quasiparticle_weight_at_valence_top": 0.72, "quasiparticle_weight_at_conduction_bottom": 0.74, "gap_between_the_same_states_in_r²SCAN_eV": 0.35, "gap_between_the_same_states_with_bare_exchange_eV": 5.2, "band_gap_with_spin_orbit_eV": 0.44, "least_direct_gap_with_spin_orbit_eV": 0.44}, "structure": {"cell": {"a": 17.09, "b": 4.605, "c": 7.965, "beta": 117.7}, "sites": [["Hg", "2a", 0, 0, 0], ["Hg", "2a", 0.25, 0, 0.5845], ["Cd", "2a", 0.4999, 0, 0.4989], ["Cd", "2a", 0.7499, 0, 0.0842], ["Te", "2a", 0.1871, 0, 0.1875], ["Te", "2a", 0.437, 0, 0.77], ["Te", "2a", 0.6866, 0, 0.688], ["Te", "2a", 0.9367, 0, 0.271]], "relaxed_in": "r²SCAN+rVV10", "starting_structure": "a calculated one from the Alexandria database"}, "ground_state": {"method": "r²SCAN+rVV10", "program": "dft", "energy_above_hull_meV_per_atom": 9, "band_gap_eV": 0.32, "band_gap_with_spin_orbit_eV": 0.08, "magnetic_order": "none"}, "notes_on_the_results": {"notes": ["G₀W₀ starts from r²SCAN without rVV10, whose gap on this structure is 0.35 eV.", "On 36 k-points, with the screening and the empty bands cut off at 100 eV, G₀W₀'s gap is an unconverged 0.61 eV. Extrapolating the mesh, from 12 and 36 points, changes that by +0.04 eV. Extrapolating the basis, by runs with harder PAW files and cutoffs of up to 260 eV on a coarser mesh, and by a remainder that is fitted to higher cutoffs in small cells, changes it by +0.02 eV. The numerical error is about ±0.06 eV, mostly from the basis.", "With the coupling, r²SCAN's least direct gap is 0.11 eV. Its bands are taken not to be inverted, since the states on the gap's two sides don't exchange their weights on the elements.", "The remaining notes are on the crystal's structure and ground state.", "Another structure of this formula, one from the Materials Project in space group R3m, lies 5 meV per atom below the crystal."]}, "run_times": {"this_property": ["G₀W₀@r²SCAN quasiparticle energies with their ground state, 4 runs (8 atoms): from 17 s (4 k-points, 702 bands, 100 eV screening cutoff) to 62 s (4 k-points, 1,408 bands, 165 eV screening cutoff) on 4 vCPUs (AMD EPYC), summing to 2.5 min.", "G₀W₀@r²SCAN quasiparticle energies with their ground state, 2 runs (8 atoms): 51 s (36 k-points, 702 bands, 100 eV screening cutoff) and 56 s (4 k-points, 2,714 bands, 260 eV screening cutoff) on 16 vCPUs (AMD EPYC).", "r²SCAN+rVV10 single point with band energies, 2 runs (8 atoms, 80 k-points): 15 s (bands at 1 k-point) and 18 s (bands at 11 k-points) on 4 vCPUs (AMD EPYC).", "r²SCAN single point, 2 runs (8 atoms): 11 s (45 k-points) and 24 s (135 k-points) on 4 vCPUs (AMD EPYC).", "r²SCAN single point with band energies (8 atoms, 80 k-points, bands at 141 k-points): 17 s on 16 vCPUs (AMD EPYC).", "r²SCAN single point with band energies (8 atoms, 80 k-points, bands at 5 k-points): 17 s on 4 vCPUs (AMD EPYC).", "r²SCAN+SOC single point with band energies, 2 runs (8 atoms, 60 k-points): 18 s (bands at 7 k-points) and 21 s (with a search for the band edges over many further k-points) on 16 vCPUs (AMD EPYC).", "r²SCAN single point with band energies, 2 runs (8 atoms): 15 s (60 k-points, bands at 7 k-points) and 17 s (80 k-points, bands at 1 k-point) on 4 vCPUs (AMD EPYC).", "Together these used 61 vCPU-minutes."]}}